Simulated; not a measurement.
{"fragment": "Al(CH3CH(CH2)CH3)2(CH2CHCH2)", "formula": "AlC11H23", "abbreviations": {"CH3CH(CH2)CH3": "isobutyl, C4H9"}, "face": "NiAl(100)", "about": "Part of a network of reactions for the thermal atomic layer deposition of NiAl on itself. The slab was cut from the crystal at rev-vdW-DF2's lattice (a = 2.881 Å), and is 8.6 Å thick, with its lowest 57% of atoms held and Al outermost. In rev-vdW-DF2 its surface energy is 26% above that of the lowest face that was tried, (110), at chemical potentials midway between those of the film's equilibria with its two neighbouring solids. In rev-vdW-DF2's tests of this slab with Cl, CO and an adatom, a finer k-mesh than the energies' moved an energy of adsorption by up to 0.02 eV (1.4%), a wider cell (where the site was the same) by 0.007 eV (0.4%), and more held layers by 0.03 eV (1.9%), where the percentages are of those energies' mean size.", "method": "Plane-wave PAW DFT. rev-vdW-DF2 made the structures and vibrations, from starts that learned potentials proposed, and r²SCAN+rVV10, optB88-vdW and RPBE are single points on those structures. optB88-vdW is close kin to rev-vdW-DF2, so their agreement shows little, and RPBE has no dispersion, so it binds large fragments too weakly. A star marks what is adsorbed. Each fragment is alone in its cell on a clean face, where a film that grows is crowded and rough. Energies are electronic, with no zero-point energy unless they say so. The slab is Al72Ni54, with its lowest 72 atoms held, in a cell of 1.49 nm² by 30 Å, with a dipole correction. Its k-mesh is 2×2 shifted for structures and 3×3 shifted for energies, which are extrapolated from a Gaussian smearing of 0.2 eV. Each energy had a search for lower electronic states. rev-vdW-DF2's also tested for a magnet, and the other methods have spin only where it found one. Free molecules and solids were relaxed in rev-vdW-DF2 too, in cells and meshes of their own, and each method has one cutoff for them and the slab. Atoms count as bonded within 1.22 times the sum of their covalent radii plus 0.1 Å, and hollows of different stacking aren't told apart. Wavenumbers are with the slab held still, so by the reduced mass the stretch of a bond to one of its atoms is too low, by up to about half where that atom is much the lighter.", "search": "The learned potential PET-MAD relaxed 112 starts, which were made by docking it at random sites. It then tried 96 changes to the lowest. Another learned potential relaxed 144 more starts. DFT relaxed 5 of the proposed structures. Its state came from none of those searches' starts, but from a second search or a saddle's descent.", "known_errors": ["Against 9 binding energies of H, O and small molecules on Ru, Rh and Ir, derived from measurements, the mean absolute error was 0.33 eV (29% of the mean size) in rev-vdW-DF2, 0.49 (43%) in r²SCAN+rVV10, 0.33 (29%) in optB88-vdW and 0.29 (25%) in RPBE. In rev-vdW-DF2, all of them were too strong. RPBE's error is mostly that of NH₃ and two alkanes, which it binds too weakly or not at all. In rev-vdW-DF2, 7 differences between them of over 0.2 eV (0.61 on average) were 25% off, and 100% had the right sign. So rev-vdW-DF2 missed our pass mark (0.2 eV and 25%, with differences under 50% off and 85% right in sign). Trends between faces are barely tested. No measured case had a halogen, a precursor or a large ligand, or was on Mo or a compound.", "In all 26 whole reactions that were checked against tabulated enthalpies (of metal halides, carbonyls and RuO₄), all four methods put the way from the gaseous precursor to the film too far uphill, by a mean 1.6 to 1.9 eV a molecule (47% to 57% of the mean size). Their spread doesn't show this error, and how it's shared among the steps is unknown.", "A random 75 early fragments were searched again, about three times as hard and from another seed. In rev-vdW-DF2 that found a state over 0.1 eV lower (3% of a mean formation energy) in 6 of them, by at most 0.8 eV. The larger ones among them had had about 50 to 65 starts on PET-MAD, where later ones have 112."], "first_starts_that_became_something_else_on_PET-MAD": {"Al(CH3CH(CH2)CH3)(CH2CHCH2)* + CH3CH(CH2)CH3*": 9, "Al(CH3CH(CH2)CH3)2* + CH2CHCH2*": 3, "Al(CH3CH(CH2)CH3)* + CH3CH(CH2)CH3* + CH2CHCH2*": 1}, "adsorption_energy_eV": {"reaction": "Al(CH3CH(CH2)CH3)2(CH2CHCH2)(g) → Al(CH3CH(CH2)CH3)2(CH2CHCH2)*", "rev-vdW-DF2": -3.05, "r²SCAN+rVV10": -3.25, "optB88-vdW": -3.18, "RPBE": -1.13, "range": "2.12 eV, 80% of their mean size (0.20 eV without RPBE)", "signs": "agree"}, "formation_energy_eV": {"reaction": "Al(solid) + 11 CH4(g) → Al(CH3CH(CH2)CH3)2(CH2CHCH2)* + 10.5 H2(g)", "rev-vdW-DF2": 5.43, "r²SCAN+rVV10": 6.19, "optB88-vdW": 5.05, "RPBE": 9.01, "range": "3.96 eV, 62% of their mean size (1.14 eV without RPBE)", "signs": "agree"}, "desorption": {"about": "Whole, by detailed balance with an ideal gas, assuming that every collision sticks with no barrier, on 15 sites a nm². It may react sooner. The adsorbate's atoms vibrate harmonically on a rigid slab, with imaginary modes and those under 50 cm⁻¹ raised to that, which understates the entropy of what is loosely bound.", "°C": [200, 300, 400], "rev-vdW-DF2_zero_point_change_on_adsorbing_eV": -0.11, "free_energy_of_adsorption_at_10_Pa_eV": {"rev-vdW-DF2": [-1.61, -1.29, -0.97], "r²SCAN+rVV10": [-1.81, -1.49, -1.17], "optB88-vdW": [-1.74, -1.42, -1.11], "RPBE": [0.31, 0.63, 0.95]}, "log10_rate_constant_per_s": {"rev-vdW-DF2": [-13.4, -7.6, -3.6], "r²SCAN+rVV10": [-15.5, -9.3, -5.1], "optB88-vdW": [-14.8, -8.8, -4.6], "RPBE": [7.1, 9.3, 10.8], "range": [22.6, 18.6, 15.9], "range_without_RPBE": [2.1, 1.7, 1.5]}}, "in_rev-vdW-DF2": {"bonded": "Al to 2 Al; C to 1 Al (×3)", "bonds_to_the_slab_Å": {"Al1–Al(s)": [2.63, 2.99], "C28–Al(s)": [2.02], "C31–Al(s)": [2.11], "C33–Al(s)": [2.04]}, "own_bonds_Å": {"Al1–C2": 2.01, "C2–C5": 1.53, "C5–C7": 1.52, "C5–C11": 1.53, "Al1–C15": 2.0, "C15–C18": 1.53, "C18–C20": 1.53, "C18–C24": 1.53, "Al1–C31": 2.53, "C28–C31": 1.55, "C31–C33": 1.56}, "bader_charge_e": "not given, as its basins were doubtful", "work_function_eV": {"clean": 4.24, "with_it": 3.91}, "largest_move_of_a_slab_atom_Å": 0.17, "wavenumbers_cm-1": "42 48 52 61 69 76 88 98 105 143 149 169 186 200 211 231 236 247 257 275 330 346 375 378 387 398 422 427 466 511 567 577 599 615 618 645 797 803 806 874 882 930 936 938 943 954 970 981 1005 1023 1036 1037 1063 1122 1124 1131 1146 1148 1150 1166 1168 1226 1230 1238 1244 1268 1337 1341 1357 1358 1361 1378 1379 1394 1419 1421 1427 1427 1439 1440 1443 1445 2465 2474 2734 2869 2872 2875 2896 2900 2909 2913 2918 2919 2933 2938 2960 2973 2975 2979 2983 2984 2988 2992 2993", "poses_and_their_eV_above_it_on_the_structures_mesh": [["Al to 2 Al; C to 1 Al (×3)", 0.0], ["Al to 2 Al; C to 1 Al (×3)", 0.16], ["Al to 2 Al; C to 1 Al (×3)", 0.17], ["Al to 2 Al; C to 1 Al (×3)", 0.2], ["Al to 4 Al and 1 Ni; C to 1 Al (×4)", 0.3]], "structure_Å": "Al1 0.00 0.00 2.49; C2 -1.38 -0.64 3.80; H3 -1.42 0.14 4.59; H4 -0.97 -1.54 4.30; C5 -2.80 -0.92 3.30; H6 -2.74 -1.21 2.20; C7 -3.66 0.34 3.36; H8 -3.81 0.65 4.41; H9 -3.18 1.18 2.83; H10 -4.66 0.19 2.91; C11 -3.50 -2.09 3.99; H12 -3.62 -1.88 5.07; H13 -2.91 -3.02 3.90; H14 -4.49 -2.28 3.56; C15 1.53 1.03 3.29; H16 2.49 0.69 2.87; H17 1.57 0.79 4.37; C18 1.42 2.55 3.14; H19 1.35 2.77 2.02; C20 2.65 3.30 3.63; H21 3.56 2.93 3.15; H22 2.76 3.16 4.72; H23 2.57 4.38 3.44; C24 0.13 3.11 3.74; H25 -0.77 2.65 3.28; H26 0.10 2.90 4.82; H27 0.05 4.20 3.59; C28 -0.10 -3.21 1.96; H29 -0.94 -2.81 2.55; H30 0.17 -4.17 2.43; C31 1.10 -2.23 2.01; H32 1.08 -1.70 2.99; C33 2.49 -2.94 2.00; H34 3.25 -2.24 2.41; H35 2.45 -3.81 2.69; Al(s) -0.85 0.64 0.08; Al(s) 1.15 -1.35 0.09; Al(s) -0.79 -3.45 0.07; Al(s) 3.13 -3.43 0.14"}, "run_times": ["a search for a fragment's poses with the learned potential PET-MAD (161 atoms): 2,016 s on 16 vCPUs (AMD EPYC).", "relaxations with a learned potential, and not DFT (161 atoms): 55 s on one shared H100.", "rev-vdW-DF2 relaxation of a slab, 6 runs (126 to 161 atoms): 69 to 1,500 s each on 16 vCPUs (AMD EPYC, Intel Xeon).", "rev-vdW-DF2 single point on a slab, with a search for lower electronic states, 3 runs (126 to 161 atoms): 56 to 1,028 s each on 16 vCPUs (Intel Xeon).", "r²SCAN+rVV10 single point on a slab, with a search for lower electronic states, 2 runs (126 to 161 atoms): 351 to 1,089 s each on 16 vCPUs (AMD EPYC, Intel Xeon).", "optB88-vdW single point on a slab, with a search for lower electronic states, 2 runs (126 to 161 atoms): 124 to 435 s each on 16 vCPUs (AMD EPYC, Intel Xeon).", "RPBE single point on a slab, with a search for lower electronic states, 2 runs (126 to 161 atoms): 76 to 206 s each on 16 vCPUs (AMD EPYC, Intel Xeon).", "rev-vdW-DF2 force constants of an adsorbate by finite differences in the DFT code, 6 runs (161 atoms): 940 to 3,969 s each on 16 vCPUs (AMD EPYC, Intel Xeon)."]}